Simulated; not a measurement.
{"formula": "Hf2TiNi2Pd2As4", "space_group": "Pm", "property": "relaxed structure and formation energy", "method": {"name": "r²SCAN", "program": "dft", "known_error": "On compounds other than oxides and halides in our tests, it missed measured formation enthalpies by 0.06 eV per atom and volumes by 1.6% on average. Its competing phases and elements may have used any of our builds. Put on one zero, their energies agreed within 0.13 meV per atom in nine of ten, but about one magnetic run in fifty ended in another state."}, "notes": ["A learned potential took the relaxation's first steps, and DFT finished it. No distortion of lower symmetry was looked for, except any that an order of spins or orbitals brings, so the crystal may be unstable against one.", "The values with spin–orbit coupling rest on a further run, with no atom moved. All the others leave it out.", "The hull is built from a list of measured and predicted phases of these elements, in the same method. Most of those were relaxed by a learned potential and then loosely by DFT, which in a few left the potential's cell as it was.", "In our tests the cohesive energies of 22 transition metals missed by 0.4 eV per atom on average, and a compound carries its elements' errors in proportion.", "The states at the Fermi level are averaged over about 0.1 eV.", "A label such as Hf1 counts that element's sites, in the structure's order.", "The formation energy is relative to hcp Hf, ω-Ti (lower in r²SCAN than its usual form), ferromagnetic fcc Ni, fcc Pd (ferromagnetic in r²SCAN, unlike the real metal; the moments lower that metal by about 10 meV per Pd atom) and black As (not its usual form).", "Our list of phases has no other structure of this formula, so none was compared."], "values": {"formation_energy_eV_per_atom": -0.798, "energy_above_hull_meV_per_atom": 13, "cohesive_energy_eV_per_atom": 5.02, "band_gap_eV": 0.0, "states_at_fermi_level_per_eV_per_atom": 0.09, "unenhanced_sommerfeld_coefficient_mJ_per_K2_per_mol_of_atoms": 0.22, "density_g_per_cm3": 9.48, "volume_Å3_per_atom": 16.48, "magnetic_order": "none", "formation_energy_with_spin_orbit_eV_per_atom": -0.796, "band_gap_with_spin_orbit_eV": 0.0, "states_at_fermi_level_with_spin_orbit_per_eV_per_atom": 0.09, "dimensions_of_bonding": 3, "is_polar": true, "nearest_neighbours_Å": {"Ni–As": 2.37, "Pd–As": 2.49, "Ti–As": 2.49, "Hf–As": 2.71}, "neighbours": {"Hf1": "5 As (1 at 2.71, 2 at 2.72 and 2 at 2.76 Å), 2 Pd at 2.86 and 3.14 Å, 4 Ni (2 at 2.88 and 2 at 2.93 Å), 2 Ti at 3.27 and 3.36 Å and 2 Hf at 3.44 Å [1 more As at 3.67 Å]", "Hf2": "5 As (2 at 2.73, 2 at 2.87 and 1 at 2.88 Å), 2 Ni at 2.82 and 3.07 Å, 4 Pd (2 at 2.88 and 2 at 2.89 Å) and 2 Hf at 3.44 Å", "Ti": "5 As (1 at 2.49, 2 at 2.59 and 2 at 2.64 Å), 4 Ni (2 at 2.87 and 2 at 3.02 Å), 2 Pd at 2.99 and 3.23 Å and 2 Hf at 3.27 and 3.36 Å", "Ni1": "4 As (1 at 2.39, 2 at 2.42 and 1 at 2.62 Å), 2 Pd at 2.69 Å, 3 Hf (1 at 2.82 and 2 at 2.88 Å) and 2 Ti at 3.02 Å [NiAs₄ tetrahedron, angles 99 to 118°]", "Ni2": "4 As (2 at 2.37, 1 at 2.40 and 1 at 2.54 Å), 2 Ti at 2.87 Å, 2 Pd at 2.92 Å and 3 Hf (2 at 2.93 and 1 at 3.07 Å) [NiAs₄ tetrahedron, angles 90 to 119°]", "Pd1": "4 As (1 at 2.49, 1 at 2.51 and 2 at 2.54 Å), 3 Hf (2 at 2.89 and 1 at 3.14 Å), 2 Ni at 2.92 Å and 1 Ti at 2.99 Å", "Pd2": "4 As (1 at 2.51, 2 at 2.53 and 1 at 2.62 Å), 2 Ni at 2.69 Å, 3 Hf (1 at 2.86 and 2 at 2.88 Å) and 1 Ti at 3.23 Å [PdAs₄ tetrahedron, angles 97 to 116°]", "As1": "2 Ni at 2.42 Å, 1 Ti at 2.49 Å, 2 Pd at 2.49 and 2.62 Å and 2 Hf at 2.87 Å", "As2": "2 Ni at 2.37 Å, 2 Pd at 2.51 Å and 3 Hf (1 at 2.71 and 2 at 2.73 Å)", "As3": "2 Ni at 2.39 and 2.54 Å, 2 Pd at 2.54 Å, 2 Ti at 2.64 Å and 3 Hf (2 at 2.72 and 1 at 2.88 Å)", "As4": "2 Ni at 2.40 and 2.62 Å, 2 Pd at 2.53 Å, 2 Ti at 2.59 Å and 2 Hf at 2.76 Å"}, "shortest_distances_of_other_pairs_Å": {"Ti–Ti": 3.79, "Ni–Ni": 3.79, "Pd–Pd": 3.79}, "lowest_mixture_of_other_formulas": [{"formula": "Hf3Pd4As4", "space_group": "Pm", "share_of_atoms": 0.43, "formation_energy_eV_per_atom": -0.847, "structure_is_from": "OQMD"}, {"formula": "Ti3Ni4As4", "space_group": "Pm", "share_of_atoms": 0.333, "formation_energy_eV_per_atom": -0.76, "structure_is_from": "OQMD"}, {"formula": "Hf3Ni3As4", "space_group": "I-43d", "share_of_atoms": 0.199, "formation_energy_eV_per_atom": -0.851, "structure_is_from": "Alexandria"}, {"formula": "HfPd5As", "space_group": "P4/mmm", "share_of_atoms": 0.034, "formation_energy_eV_per_atom": -0.684, "structure_is_from": "Alexandria"}, {"formula": "NiPd2As2", "space_group": "Ibam", "share_of_atoms": 0.004, "formation_energy_eV_per_atom": -0.381, "structure_is_by_analogy": true}], "energy_above_that_mixture_meV_per_atom": 13}, "structure": {"cell": {"a": 6.4, "b": 3.787, "c": 7.482, "beta": 91.47}, "sites": [["Hf", "1a", 0, 0, 0], ["Hf", "1b", 0.0744, 0.5, 0.3799], ["Ti", "1a", 0.504, 0, 0.8836], ["Ni", "1b", 0.1661, 0.5, 0.7503], ["Ni", "1b", 0.6882, 0.5, 0.1288], ["Pd", "1a", 0.3864, 0, 0.2682], ["Pd", "1a", 0.9005, 0, 0.6258], ["As", "1a", 0.3073, 0, 0.5924], ["As", "1a", 0.7782, 0, 0.3041], ["As", "1b", 0.3001, 0.5, 0.0514], ["As", "1b", 0.7665, 0.5, 0.8167]], "relaxed_in": "r²SCAN", "before_relaxation": {"source": "a calculated one from the Open Quantum Materials Database", "space_group": "Pm", "cell": {"a": 6.407, "b": 3.812, "c": 7.534, "beta": 91.06}, "sites": [["Hf", "1a", 0, 0, 0], ["Hf", "1b", 0.0768, 0.5, 0.377], ["Ti", "1a", 0.5038, 0, 0.8799], ["Ni", "1b", 0.1739, 0.5, 0.7464], ["Ni", "1b", 0.6888, 0.5, 0.1303], ["Pd", "1a", 0.3882, 0, 0.262], ["Pd", "1a", 0.903, 0, 0.6262], ["As", "1a", 0.3149, 0, 0.5866], ["As", "1a", 0.7788, 0, 0.3073], ["As", "1b", 0.3004, 0.5, 0.048], ["As", "1b", 0.7673, 0.5, 0.8163]]}}, "notes_on_the_results": {"notes": ["Through its 5 As, Hf1 shares edges with 4 Hf, 2 Ti, 4 Ni and 2 Pd, and corners with 4 Ti, 2 Ni and 6 Pd. Through its 5 As, Hf2 shares edges with 4 Hf, 2 Ni and 4 Pd, and corners with 4 Ti, 6 Ni and 2 Pd. Through its 5 As, Ti shares edges with 2 Hf, 2 Ti, 4 Ni and 2 Pd, and corners with 8 Hf, 2 Ni and 6 Pd. Through its 4 As, Ni1 shares edges with 3 Hf, 2 Ti and 2 Pd, and corners with 3 Hf, 2 Ti, 4 Ni (Ni–As–Ni 103 to 123°) and 4 Pd. Through its 4 As, Ni2 shares edges with 3 Hf, 2 Ti and 2 Pd, and corners with 5 Hf, 4 Ni (Ni–As–Ni 106 to 123°) and 4 Pd. Through its 4 As, Pd1 shares edges with 3 Hf, 1 Ti and 2 Ni, and corners with 5 Hf, 3 Ti, 4 Ni and 4 Pd (Pd–As–Pd 96 to 113°). Through its 4 As, Pd2 shares edges with 3 Hf, 1 Ti and 2 Ni, and corners with 3 Hf, 3 Ti, 4 Ni and 4 Pd (Pd–As–Pd 97 to 113°).", "No lower state came from starting with parallel or opposed spins.", "It has no gap, as the valence and conduction bands overlap, by at least 0.23 eV.", "With spin–orbit coupling it has no gap, as the valence and conduction bands overlap by at least 0.21 eV. Without it there is none, as they overlap by at least 0.23 eV. The two overlaps come from different k-points, so a change in them needn't all be the coupling's."]}, "run_times": {"relaxation_and_ground_state": ["The learned potential PET-OMat, first guess at the structure, which DFT may not use (11 atoms): 11 s on 4 vCPUs (AMD EPYC).", "r²SCAN single point, 4 runs (11 atoms): from 25 s (180 k-points, light settings) to 28 s (54 k-points, spin-polarised) on 4 vCPUs (AMD EPYC), summing to 1.8 min.", "r²SCAN single point, 8 runs: from 17 s (11 atoms, 192 k-points, spin-polarised, light settings) to 57 s (22 atoms, 90 k-points, spin-polarised, light settings) on 16 vCPUs (AMD EPYC), summing to 4.3 min.", "r²SCAN relaxation, 2 runs (11 atoms): 12 s (96 k-points, 6 steps) and 23 s (210 k-points, 4 steps) on 16 vCPUs (AMD EPYC).", "r²SCAN single point with band energies, 2 runs (11 atoms, 240 k-points): 41 s (bands at 347 k-points) and 77 s (bands at 1,147 k-points) on 16 vCPUs (AMD EPYC).", "r²SCAN single point with band energies (11 atoms, 240 k-points, bands at 20 k-points): 43 s on 4 vCPUs (AMD EPYC).", "r²SCAN single point with density of states (11 atoms, 96 k-points, 768-point k-mesh for the density of states): 22 s on 16 vCPUs (AMD EPYC).", "r²SCAN+SOC single point with density of states (11 atoms, 96 k-points, 768-point k-mesh for the density of states): 1.8 min on 16 vCPUs (AMD EPYC).", "r²SCAN+SOC single point with band energies (11 atoms, 96 k-points, bands at 14 k-points): 29 s on 16 vCPUs (AMD EPYC).", "Together these used 2.7 vCPU-hours."]}}